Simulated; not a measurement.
{"formula": "B4C", "space_group": "R-3m", "property": "the elastic constants, and the bulk, shear and Young's moduli", "method": {"name": "small strains, starting from the crystal as relaxed in BLYP", "program": "our DFT code", "run_in": "BLYP", "as_run": ["Our DFT code strained the relaxed crystal, in BLYP."], "in_general": "The cell is strained slightly along each independent direction, its atoms are relaxed, and the elastic constants are read from the stresses, in the ground state's own method and magnetic order. The moduli are Hill's means for a dense polycrystal at 0 K. They say how a perfect crystal gives at first, and nothing of when it yields or breaks. Our DFT code, VASP or ABINIT gives the forces and stresses, and our own scripts fit the constants to them. Outside our DFT code they also relax the atoms, and they correct VASP's stress for its cutoff.", "caveats": ["This is the ideal B₁₂(CCC) structure that was first published. Real boron carbide has mostly B₁₁C icosahedra and C–B–C chains, and a model of that is calculated apart."]}, "notes": ["Our DFT code strained the relaxed crystal, in BLYP."], "values": {"bulk_modulus_in_GPa": 215, "shear_modulus_in_GPa": 185, "Young's_modulus_in_GPa": 431}, "structure": {"cell": {"a": 5.676, "c": 12.169}, "sites": [["B", "18h", 0.1081, 0.8919, 0.3862], ["B", "18h", 0.1666, 0.8334, 0.1405], ["C", "3a", 0, 0, 0], ["C", "6c", 0, 0, 0.1093]], "relaxed_in": "BLYP", "starting_structure": "a calculated one from the Materials Project"}, "notes_on_the_results": {"notes": ["Elastic constants in GPa (atoms relaxed under strains of about 1%, x along a and y in the plane of a and b): C₁₁ = 490, C₁₂ = 90.1, C₁₃ = 63.4, C₃₃ = 519, C₄₄ = 155, C₁₄ = 9.9.", "A polycrystal, by Hill's mean: bulk modulus 215 GPa, shear modulus 185 GPa, Young's modulus 431 GPa, Poisson's ratio 0.17."]}, "run_times": {"this_calculation": ["Our DFT code, BLYP relaxation in a fixed cell for the elastic constants, 4 runs (15 atoms, 175 k-points, 5 steps): 5 to 26 s each on 16 vCPUs (Intel Xeon), summing to 52 s.", "Our DFT code, BLYP relaxation in a fixed cell for the elastic constants (15 atoms, 175 k-points, 1 step): 3 s on 4 vCPUs (Intel Xeon).", "Together these used 14 vCPU-minutes."]}}